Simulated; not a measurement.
{"material": "amorphous SiO₂/largely crystalline HfO₂ with an oxide layer of 75% Ga and 25% Pr", "family": "dipole layers between amorphous silica and largely crystalline hafnia", "design": {"dopant": "Ga", "codopant": "Pr", "share": 25}, "added_cations_1e14_per_cm2": {"Ga": 5.44, "Pr": 1.81}, "method": "Learned potentials made this structure. NEP89 quenched the two films, and PET-MAD relaxed them, and then, with every mass set to 25 u, melted the middle of the stack at 5000 K, held it at 3200 K for 4.5 ps, cooled it to 1400 K in 9 ps and then to 100 K, and relaxed it. r²SCAN in our DFT code at 500 eV (PAW, Γ point, dipole correction) then relaxed it for up to 12 steps, towards 0.12 eV/Å. Atoms tagged 0 stayed where the potentials put them, and those tagged 2 moved as one body. The undoped stacks' and crystalline oxides' values were calculated beforehand in our DFT code, with the same PAW files. A threshold shift is the vacuum step of a blank, which is the same stack with a layer of HfO₂, less this stack's. The learned potential is poor for open 4f shells, so it melted La in place of Pr, and only the DFT relaxation tells the two apart. There Pr is trivalent, with its 4f electrons held in the core, so their levels are left out of the gap.", "check_against_measurements": "This method missed its check: for six elements, differences between mean shifts were 0.32 V off, where 0.25 was allowed and predicting no change gives 0.44. That supports a large change's direction, and not its size. The other quantities are unchecked. No measured shift was compared for Ga. No measured shift was compared for Pr.", "limits": "There is no silicon channel, gate metal or fixed charge, and the layer was put at the interface by hand. The potentials have no explicit long-range electrostatics. PET-MAD's energies favour large dipoles more than r²SCAN's do, so it probably exaggerates differences between layers. The slab's free faces can set its gap. The melt's height is fixed by an assumed volume for each oxide, which the added thickness mostly repeats.", "note": "This is one small glass. Its step scatters from glass to glass by 0.6 to 1.2 V, depending on the layer, so only the mean of many is a prediction. A state's shares are as our DFT code divides it among the atoms, and another division would give other shares.", "caution": "Some of these results are doubtful; see the notes after them.", "zero_of_the_shifts": "The blank only adds HfO₂ to HfO₂, which should shift nothing, yet its vacuum step lies 0.26 ± 0.05 V from that of the stack with no layer, for an unknown cause. So the zero of these shifts is unsure by about that much, and those from the blank were mostly more negative than the measured ones. This layer's mean shift is negative from the blank and positive from the stack with no layer, so the calculation doesn't show which way it moves a threshold.", "threshold_shift_of_all_cells_V": {"mean": -0.034, "standard_error": 0.068, "cells": 127, "mean_from_the_stack_with_no_layer": 0.227}, "r2SCAN": {"vacuum_step_hafnia_less_silica_eV": -0.9, "slab_gap_eV": 3.895, "highest_filled_state_shares": {"Si": 0.0, "O": 0.93, "Hf": 0.03, "Ga": 0.02, "Pr": 0.01}, "lowest_empty_state_shares": {"Si": 0.03, "O": 0.57, "Hf": 0.21, "Ga": 0.16, "Pr": 0.03}, "threshold_shift_V": -0.492, "largest_force_left_eV_per_angstrom": 0.167, "dopants": {"Ga": {"effective_coordination_number": 4.57, "oxygen_bond_angstrom": 1.904, "share_of_its_oxygens_on_Si": 0.26, "share_of_its_oxygens_on_Hf": 0.78}, "Pr": {"effective_coordination_number": 5.39, "oxygen_bond_angstrom": 2.425, "share_of_its_oxygens_on_Si": 0.1, "share_of_its_oxygens_on_Hf": 0.8}}, "Si_O_Si_bridges": 43, "oxygens_on_one_Si": 10, "O_O_bonds": 0}, "structure_from_the_learned_potentials": {"cell_angstrom": [10.5, 10.5, 28.0], "elements": "Si O O O O O O O O O Si Si O Si O O O O O Si O O Si Si Si O O Si O O O O O Si Si Si Si O O O Si O Si O O Si O Si O O O O O O O Si Si O O Si O Si Si O O Si O O O O O Si Hf Hf O Hf Hf O O O Hf O Hf O O O O O O O O O O O Hf Hf O O O O O O O O O O O Hf O O O Hf O Hf Hf O Hf O O Hf O Hf Hf O O Hf O O Hf O O Hf Hf O Hf O O O Hf O Hf O O Hf Ga O Ga Pr O Ga O O O Ga Ga O O O O Ga O O Pr O", "tags": "01001000000011111010000110011010001111010101011010101011001001100001111011121212221222222221112211222112122112121211121212221112211121211112122111111111111111111111", "positions_angstrom": [[1.001, 0.464, 6.011], [0.775, 9.173, 9.806], [0.733, 9.462, 5.384], [10.414, 1.648, 5.669], [2.796, 9.155, 11.614], [9.079, 9.995, 8.348], [3.467, 5.588, 7.223], [7.79, 6.24, 5.023], [2.524, 7.428, 5.398], [0.857, 7.606, 7.336], [3.625, 1.691, 6.474], [9.263, 5.832, 5.605], [9.624, 1.857, 12.233], [4.341, 9.585, 11.634], [4.704, 10.41, 12.948], [5.115, 2.758, 16.964], [7.618, 4.241, 12.3], [1.061, 4.887, 7.572], [0.491, 10.026, 12.433], [0.24, 6.236, 7.965], [2.949, 3.075, 6.961], [9.174, 3.035, 7.702], [0.988, 7.881, 5.733], [6.999, 4.965, 10.991], [2.166, 3.866, 10.817], [4.939, 6.402, 5.074], [7.831, 2.153, 5.644], [9.904, 2.232, 10.713], [0.178, 6.271, 9.614], [4.55, 7.909, 7.155], [5.939, 2.111, 11.996], [6.599, 3.22, 7.702], [0.977, 0.293, 7.616], [2.572, 4.368, 7.835], [5.006, 2.203, 15.466], [0.092, 10.329, 8.88], [0.539, 6.124, 11.221], [7.411, 8.966, 10.2], [10.41, 6.859, 5.013], [4.602, 10.206, 10.154], [3.802, 6.824, 6.19], [8.452, 2.514, 9.986], [9.294, 2.764, 6.079], [7.646, 4.772, 9.506], [5.089, 1.95, 5.807], [6.407, 7.78, 10.703], [2.825, 4.094, 9.365], [7.906, 3.385, 8.679], [0.644, 3.316, 10.676], [3.947, 0.714, 7.708], [5.315, 8.266, 11.779], [9.305, 6.053, 7.23], [0.073, 1.041, 9.893], [6.349, 5.993, 7.184], [1.962, 5.339, 11.466], [4.919, 2.91, 11.085], [7.565, 9.588, 8.678], [6.233, 4.165, 5.248], [0.807, 7.581, 11.884], [6.339, 5.727, 5.578], [6.504, 0.295, 8.453], [4.996, 0.734, 8.967], [1.209, 9.066, 11.372], [2.498, 0.951, 5.563], [7.126, 8.416, 7.659], [6.422, 2.822, 6.115], [9.533, 4.225, 5.353], [9.963, 5.467, 12.202], [5.591, 7.188, 9.443], [3.334, 3.023, 11.583], [4.947, 2.216, 9.607], [5.906, 7.376, 7.89], [1.47, 8.179, 18.731], [6.924, 0.302, 17.545], [7.178, 6.54, 11.367], [8.625, 7.147, 22.558], [5.032, 8.362, 18.95], [1.622, 8.401, 20.974], [1.834, 0.77, 17.285], [1.625, 0.427, 21.169], [3.374, 9.813, 21.458], [5.124, 8.401, 20.976], [8.689, 2.918, 18.718], [10.377, 5.997, 22.982], [3.374, 3.19, 22.929], [8.624, 5.675, 21.172], [10.374, 8.437, 22.931], [5.123, 3.151, 20.973], [6.87, 3.189, 22.928], [6.874, 8.44, 22.934], [3.376, 0.75, 22.982], [0.806, 8.834, 16.93], [3.729, 4.549, 19.01], [8.476, 9.372, 17.357], [3.374, 4.562, 21.458], [10.374, 9.812, 21.46], [8.583, 1.395, 17.077], [3.654, 7.133, 15.576], [10.375, 3.189, 22.927], [6.873, 0.75, 22.987], [1.625, 3.152, 20.973], [10.129, 4.474, 19.25], [7.684, 0.651, 13.51], [3.375, 6.0, 22.985], [3.335, 4.599, 15.578], [8.623, 8.402, 20.976], [5.126, 0.426, 21.168], [8.934, 4.994, 13.842], [3.104, 9.68, 19.368], [5.123, 5.676, 21.169], [1.426, 6.222, 17.307], [6.874, 9.812, 21.462], [2.945, 9.554, 15.087], [1.626, 7.147, 22.556], [1.877, 1.148, 19.195], [3.41, 7.317, 18.484], [8.136, 7.725, 15.425], [8.623, 0.425, 21.173], [6.84, 4.313, 19.306], [5.125, 1.897, 22.556], [6.634, 7.113, 19.058], [8.624, 1.898, 22.558], [5.124, 7.147, 22.558], [6.873, 6.0, 22.982], [5.499, 5.726, 16.84], [3.453, 5.568, 17.266], [6.838, 9.639, 19.324], [10.375, 0.75, 22.983], [1.625, 1.899, 22.556], [10.073, 7.3, 18.97], [8.471, 4.322, 17.296], [10.004, 5.712, 17.675], [6.873, 4.563, 21.458], [0.309, 9.893, 19.232], [10.375, 4.563, 21.457], [7.393, 6.182, 14.393], [3.526, 1.876, 14.964], [6.252, 8.655, 14.874], [9.714, 0.399, 13.638], [1.627, 5.677, 21.166], [10.237, 0.206, 17.282], [3.37, 8.44, 22.928], [8.623, 3.151, 20.974], [5.104, 3.032, 18.897], [8.284, 8.141, 18.942], [9.328, 8.988, 14.498], [7.247, 2.558, 13.247], [4.989, 5.442, 14.412], [5.431, 4.484, 10.971], [6.949, 5.573, 17.921], [6.856, 1.779, 18.885], [10.452, 1.83, 18.694], [5.258, 9.404, 17.266], [6.17, 10.303, 13.984], [4.487, 8.756, 15.714], [8.26, 6.842, 17.26], [5.917, 0.799, 15.596], [3.651, 1.798, 19.276], [5.807, 3.19, 14.446], [2.306, 0.706, 15.511], [9.87, 6.243, 15.299], [8.678, 3.16, 14.35], [1.314, 7.735, 15.028], [0.403, 0.717, 15.232]]}, "structure_after_r2SCAN": {"cell_angstrom": [10.5, 10.5, 28.0], "elements": "Si O O O O O O O O O Si Si O Si O O O O O Si O O Si Si Si O O Si O O O O O Si Si Si Si O O O Si O Si O O Si O Si O O O O O O O Si Si O O Si O Si Si O O Si O O O O O Si Hf Hf O Hf Hf O O O Hf O Hf O O O O O O O O O O O Hf Hf O O O O O O O O O O O Hf O O O Hf O Hf Hf O Hf O O Hf O Hf Hf O O Hf O O Hf O O Hf Hf O Hf O O O Hf O Hf O O Hf Ga O Ga Pr O Ga O O O Ga Ga O O O O Ga O O Pr O", "tags": "01001000000011111010000110011010001111010101011010101011001001100001111011121212221222222221112211222112122112121211121212221112211121211112122111111111111111111111", "positions_angstrom": [[1.001, 0.464, 6.011], [0.702, 9.19, 9.796], [0.733, 9.462, 5.384], [10.414, 1.648, 5.669], [2.702, 8.877, 11.477], [9.079, 9.995, 8.348], [3.467, 5.588, 7.223], [7.79, 6.24, 5.023], [2.524, 7.428, 5.398], [0.857, 7.606, 7.336], [3.625, 1.691, 6.474], [9.263, 5.832, 5.605], [9.674, 2.086, 12.185], [4.184, 9.468, 11.496], [4.342, 10.451, 12.724], [4.471, 3.108, 16.73], [7.529, 4.259, 12.22], [1.061, 4.887, 7.572], [0.507, 10.098, 12.416], [0.24, 6.236, 7.965], [2.949, 3.075, 6.961], [9.174, 3.035, 7.702], [0.988, 7.881, 5.733], [6.916, 4.957, 10.92], [2.099, 3.954, 10.771], [4.939, 6.402, 5.074], [7.831, 2.153, 5.644], [9.891, 2.336, 10.641], [0.115, 6.307, 9.6], [4.55, 7.909, 7.155], [5.668, 2.171, 12.296], [6.599, 3.22, 7.702], [0.977, 0.293, 7.616], [2.572, 4.368, 7.835], [4.468, 2.723, 15.179], [0.075, 10.366, 8.88], [0.41, 6.152, 11.219], [7.378, 8.986, 10.212], [10.41, 6.859, 5.013], [4.524, 10.021, 10.012], [3.802, 6.824, 6.19], [8.394, 2.499, 9.967], [9.294, 2.764, 6.079], [7.628, 4.784, 9.468], [5.089, 1.95, 5.807], [6.372, 7.792, 10.696], [2.864, 4.145, 9.364], [7.906, 3.385, 8.679], [0.588, 3.443, 10.476], [3.947, 0.714, 7.708], [5.256, 8.245, 11.776], [9.305, 6.053, 7.23], [0.044, 1.089, 9.883], [6.349, 5.993, 7.184], [1.876, 5.424, 11.426], [4.787, 2.896, 11.165], [7.565, 9.588, 8.678], [6.233, 4.165, 5.248], [0.56, 7.623, 11.907], [6.339, 5.727, 5.578], [6.504, 0.295, 8.453], [4.979, 0.669, 8.968], [1.101, 9.053, 11.362], [2.498, 0.951, 5.563], [7.126, 8.416, 7.659], [6.422, 2.822, 6.115], [9.533, 4.225, 5.353], [9.837, 5.472, 12.171], [5.566, 7.194, 9.435], [3.197, 3.064, 11.573], [4.939, 2.071, 9.765], [5.906, 7.376, 7.89], [0.936, 8.783, 18.469], [6.376, 0.929, 17.27], [7.138, 6.529, 11.309], [8.03, 7.728, 22.294], [4.432, 9.053, 18.672], [1.026, 8.982, 20.71], [1.274, 1.507, 17.064], [1.03, 1.008, 20.904], [2.779, 10.394, 21.194], [4.529, 8.982, 20.712], [8.088, 3.525, 18.482], [9.782, 6.578, 22.718], [2.779, 3.771, 22.665], [8.029, 6.256, 20.908], [9.779, 9.018, 22.666], [4.527, 3.732, 20.708], [6.275, 3.77, 22.664], [6.278, 9.02, 22.669], [2.78, 1.331, 22.718], [0.31, 9.476, 16.7], [3.124, 5.103, 18.722], [7.946, 10.007, 17.096], [2.779, 5.143, 21.193], [9.779, 10.393, 21.196], [8.026, 2.025, 16.861], [3.283, 7.746, 15.251], [9.78, 3.77, 22.663], [6.278, 1.331, 22.723], [1.03, 3.733, 20.708], [9.566, 5.069, 19.006], [7.544, 1.037, 13.545], [2.78, 6.58, 22.721], [2.677, 5.271, 15.296], [8.028, 8.982, 20.712], [4.531, 1.007, 20.904], [8.622, 5.396, 13.775], [2.556, 10.244, 19.104], [4.528, 6.257, 20.905], [0.903, 6.871, 17.119], [6.279, 10.393, 21.198], [2.434, 10.126, 14.918], [1.031, 7.728, 22.292], [1.259, 1.837, 18.99], [2.911, 7.932, 18.136], [7.636, 8.212, 15.122], [8.028, 1.006, 20.909], [6.218, 4.908, 19.065], [4.53, 2.478, 22.292], [6.033, 7.734, 18.726], [8.029, 2.478, 22.293], [4.528, 7.728, 22.294], [6.277, 6.581, 22.718], [4.952, 6.13, 16.57], [2.913, 6.153, 17.012], [6.283, 10.247, 19.048], [9.78, 1.331, 22.719], [1.03, 2.48, 22.292], [9.492, 7.933, 18.69], [7.87, 4.958, 17.099], [9.464, 6.318, 17.444], [6.278, 5.144, 21.193], [-0.23, 10.521, 18.97], [9.78, 5.144, 21.193], [7.002, 6.612, 14.129], [3.012, 2.403, 14.603], [5.896, 9.239, 14.661], [9.519, 0.56, 13.417], [1.032, 6.258, 20.902], [9.688, 0.826, 17.068], [2.775, 9.021, 22.664], [8.028, 3.732, 20.71], [4.511, 3.592, 18.64], [7.695, 8.757, 18.649], [9.055, 9.195, 14.194], [6.981, 2.945, 13.475], [4.539, 6.006, 14.22], [5.368, 4.422, 10.891], [6.391, 6.167, 17.674], [6.268, 2.373, 18.644], [9.851, 2.461, 18.486], [4.718, 10.063, 16.969], [5.839, 10.899, 13.632], [4.056, 9.402, 15.367], [7.71, 7.446, 16.966], [5.448, 1.367, 15.213], [3.064, 2.388, 19.123], [5.354, 3.791, 14.309], [1.819, 1.274, 15.337], [9.482, 6.632, 15.183], [8.312, 3.683, 14.525], [0.889, 8.201, 14.873], [-0.088, 1.184, 15.025]]}, "notes_on_the_results": {"known_limit": "Where our DFT code holds a lanthanide's 4f shell in the core, it uses pslibrary's PAW files with an added f projector. That projector was set by agreement with VASP, so a repeat in VASP isn't wholly independent. "}, "run_times": ["melt and quench of 2 cells with the learned potential PET-MAD, 64 runs (164 atoms): 2,189 to 5,315 s each on 4 vCPUs (AMD EPYC, Intel Xeon).", "r²SCAN relaxation in our DFT code, 127 runs (164 atoms): 112 to 1,288 s each on 16 vCPUs (AMD EPYC, Intel Xeon).", "HSE06 single point in our DFT code, 4 runs (164 atoms): 423 to 804 s each on 16 vCPUs (AMD EPYC, Intel Xeon).", "r²SCAN relaxation in our DFT code (164 atoms): 599 s on 16 vCPUs (AMD EPYC)."]}